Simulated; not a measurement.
{"formula": "Ba3SiO5", "space_group": "I4/mcm", "property": "lattice thermal conductivity", "of": {"temperature_K": 300}, "method": {"name": "the phonons' Boltzmann equation with three-phonon, four-phonon and isotope scattering, and wave-like tunnelling between branches, on forces from r²SCAN", "program": "The DFT code, and phono3py 4.13, with our own scripts for the force constants, the four-phonon rates and the isotopes' scattering", "known_error": "In our test of r²SCAN near 300 K on 7 crystals with such strongly damped phonons, it was typically a factor of 1.4 from the measured value, and mostly too low. Our first tests had four-phonon rates from the quartic constants alone. With this record's method, on r²SCAN's or r²SCAN+rVV10's forces from the DFT code, 68 crystals' conductivities near 300 K lay a median of 12% above their measured values, and missed them by a factor of 1.3 on average. Most of those have no molecular ion."}, "notes": ["The conductivity is a mean over directions, for the perfect lattice as it is at 0 K, whether or not that survives to this temperature.", "The force constants were fitted to the forces in 66 randomly displaced supercells, with Born charges found by perturbation theory with r²SCAN.", "The strongest bonds set the cubic forces' share, which says little of a loosely held atom.", "The carriers' medians are weighted by the heat that each mode carries, and that of the free path needn't be the product of the other two. These medians follow whichever modes still carry the heat, so more scattering can raise them.", "Branches are counted from the lowest at each wavevector.", "The phonons' mesh has 490 wavevectors, and a listed mode's share of the heat is that of all its equivalent wavevectors together. The modes nearest Γ also stand for the longer waves that the mesh misses, so their shares, and those of the lowest frequencies, depend on the mesh. The four-phonon rates are sampled at random, so the lifetime and share of a mode that is scattered mostly that way can be far off.", "Tunnelling between branches is in the conductivity, and is left out of the shares of the heat and of the medians. Tunnelling isn't calculated again for any figure in grains, with one isotope or without four-phonon scattering.", "The grains' walls are taken to scatter every phonon.", "Wavevectors q are in the reciprocal axes of the conventional cell.", "The remaining notes are on the crystal's structure and ground state.", "The gap in r²SCAN is typically 20 to 30% too narrow, by our tests."], "caution": "Some of these results are doubtful; see the notes after them.", "structure": {"cell": {"a": 7.299, "c": 11.274}, "sites": [["Ba", "4a", 0, 0, 0.25], ["Ba", "8h", 0.1825, 0.6825, 0], ["Si", "4b", 0, 0.5, 0.25], ["O", "4c", 0, 0, 0], ["O", "16l", 0.1272, 0.6272, 0.3373]], "relaxed_in": "r²SCAN", "starting_structure": "a measured one from the Crystallography Open Database"}, "values": {"conductivity_W_per_m_K": 1.5, "conductivity_by_axis_W_per_m_K": {"a": 1.6, "b": 1.6, "c": 1.4}, "isotopically_pure_conductivity_W_per_m_K": 1.5, "conductivity_in_100_nm_grains_W_per_m_K": 1.4, "lattice_thermal_diffusivity_mm2_per_s": 0.76, "isochoric_heat_capacity_MJ_per_m3_K": 2.0, "heat_carriers": {"median_free_path_nm": 2.1, "median_speed_km_per_s": 2.2, "median_lifetime_ps": 1.7, "percent_of_heat_capacity_that_carries_half_the_heat": 5.7}, "frequency_below_which_heat_is_carried_cm-1": {"50%": 83, "90%": 351}, "percent_of_heat_by_frequency_cm-1": {"0 to 50": 37, "50 to 100": 18, "100 to 150": 10, "150 to 200": 6, "200 to 250": 5, "250 to 300": 8, "300 to 350": 7, "350 to 400": 5, "400 to 450": 0, "450 to 500": 2, "over 500": 4}, "percent_of_heat_by_branch": {"1": 18, "2": 14, "3": 9, "4": 2, "5": 4, "6": 2, "7 to 54": 52}, "modes_that_carry_the_most_heat": [{"branch": 1, "at": "q = (1/7, 0, 0)", "equivalent_wavevectors": 4, "frequency_cm-1": 17, "speed_km_per_s": 2.6, "lifetime_ps": 26, "percent_of_heat": 3.3}, {"branch": 3, "at": "q = (1/7, 0, 0)", "equivalent_wavevectors": 4, "frequency_cm-1": 30, "speed_km_per_s": 4.4, "lifetime_ps": 7.5, "percent_of_heat": 2.7}, {"branch": 2, "at": "q = (1/7, 0, 1/5)", "equivalent_wavevectors": 8, "frequency_cm-1": 25, "speed_km_per_s": 2.7, "lifetime_ps": 12, "percent_of_heat": 2.6}, {"branch": 3, "at": "q = (0, 0, 1/5)", "equivalent_wavevectors": 2, "frequency_cm-1": 29, "speed_km_per_s": 4.8, "lifetime_ps": 11, "percent_of_heat": 2.2}, {"branch": 1, "at": "q = (1/7, 0, 1/5)", "equivalent_wavevectors": 8, "frequency_cm-1": 20, "speed_km_per_s": 2.1, "lifetime_ps": 13, "percent_of_heat": 1.8}, {"branch": 2, "at": "q = (1/7, 0, 0)", "equivalent_wavevectors": 4, "frequency_cm-1": 19, "speed_km_per_s": 2.8, "lifetime_ps": 11, "percent_of_heat": 1.7}, {"branch": 5, "at": "q = (1/7, 1/7, 1/5)", "equivalent_wavevectors": 8, "frequency_cm-1": 56, "speed_km_per_s": 4.0, "lifetime_ps": 2.6, "percent_of_heat": 1.2}, {"branch": 1, "at": "q = (1/7, 1/7, 1/5)", "equivalent_wavevectors": 8, "frequency_cm-1": 26, "speed_km_per_s": 2.3, "lifetime_ps": 7.8, "percent_of_heat": 1.1}], "heat_capacity_weighted_anharmonic_linewidth_percent_of_frequency": 4.7, "cubic_forces_at_classical_thermal_displacements_percent_of_harmonic": 16, "four_phonon_percent_of_heat_carrying_phonons_scattering": 19, "tunnelling_percent_of_conductivity": 25}, "ground_state": {"method": "r²SCAN", "program": "dft", "energy_above_hull_meV_per_atom": 0, "magnetic_order": "none"}, "notes_on_the_results": {"notes": ["The isotopes' scattering is by Tamura's formula, with each atom's density of modes from our own sum over 18,518 wavevectors, in place of phono3py's widths.", "The four-phonon rates are our own sum of the golden rule. Beside the quartic constants, their amplitude has the cubic ones in second order, which cancel much of the quartic term where stiff bonds swing.", "Resonances, which the three-phonon rates already count, are subtracted from the four-phonon ones, and a rate that then falls below zero is set to zero.", "The conductivity would be 20% higher without four-phonon scattering, and unchanged in the relaxation-time approximation.", "Our own correction for the longest sound waves, which phono3py's mesh samples poorly, gives 7% of the conductivity.", "At 300 K its phonons are strongly damped. Heat then also shifts their frequencies, which is left out, and can change the value by a third or more.", "A separate calculation of its harmonic spectrum, by frozen waves, found no imaginary mode at its own wavevectors."]}, "run_times": {"this_property": ["Drawing of randomly displaced supercells: 2 s on 4 vCPUs (AMD EPYC).", "r²SCAN single point, 48 runs: from 9 s (54 atoms, 9 k-points) to 51 s (90 atoms, 9 k-points) on 16 vCPUs, summing to 16 min.", "r²SCAN single point, 22 runs: from 14 s (54 atoms, 4 k-points) to 56 s (72 atoms, 2 k-points) on 4 vCPUs, summing to 11 min.", "r²SCAN DFPT permittivity and Born charges with their ground state (18 atoms, 32 k-points, 64-point k-mesh for the field's response in a reduced basis): 61 s on 16 vCPUs (AMD EPYC).", "phono3py and our own script, phonon Boltzmann transport with three-phonon scattering and randomly sampled four-phonon processes, after a fit of force constants to given forces (18 atoms, 490 three-phonon q-points): 8.7 min on 16 vCPUs (AMD EPYC).", "Together these used 7.6 vCPU-hours."]}}